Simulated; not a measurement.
{"formula": "ScIn3S6", "space_group": "R3", "property": "refractive index and optical absorption", "method": {"name": "r²SCAN by independent particles, moved to HSE06's gap, without excitons, local fields, phonons or spin–orbit coupling", "program": "dft", "known_error": "In our tests on 54 crystals with direct gaps over 1.2 eV, it missed the refractive index measured below the gap by 3% on average, while Abbe numbers were about a quarter too high, and absorption near the edge was often only half the measured."}, "notes": ["The onsets share the error of HSE06's gap. In our tests on 150 semiconductors to which it gave 1 to 4 eV, HSE06 missed the measured gap by 0.3 eV on average, and was up to about 1 eV too narrow in ionic ones.", "Coordinates of k are in the reciprocal axes of the conventional cell.", "The remaining notes are on the crystal's structure and ground state.", "The gap in r²SCAN is typically 20 to 30% too narrow, by our tests."], "values": {"refractive_index_at_long_wavelengths": 2.72, "electronic_permittivity": 7.39, "refractive_index_at_589_nm": 3.01, "refractive_index_at_589_nm_by_polarisation": {"across c": 3.02, "along c": 2.99}, "birefringence_at_long_wavelengths": 0.028, "birefringence_at_589_nm": 0.029, "abbe_number": null, "onset_of_direct_absorption_at_1_per_μm_eV": 2.47, "onset_above_band_gap_eV": 0.16, "onset_of_direct_absorption_at_10_per_μm_eV": 2.88, "direct_absorption_at_589_nm_per_μm": 0, "efficiency_of_an_ideal_solar_cell_0.5_μm_thick_by_direct_absorption_percent": 11.9}, "structure": {"cell": {"a": 6.57, "c": 17.694}, "sites": [["Sc", "3a", 0, 0, 0], ["In", "3a", 0, 0, 0.2049], ["In", "3a", 0, 0, 0.4971], ["In", "3a", 0, 0, 0.7025], ["S", "9b", 0.0022, 0.701, 0.0978], ["S", "9b", 0.0077, 0.3085, 0.5984]], "relaxed_in": "r²SCAN", "starting_structure": "a calculated one from the Alexandria database"}, "ground_state": {"method": "r²SCAN", "program": "dft", "energy_above_hull_meV_per_atom": 38, "magnetic_order": "none"}, "notes_on_the_results": {"notes": ["Every transition is moved up by 0.42 eV, which makes the least direct gap 2.43 eV, as in HSE06. The band gap in HSE06 is 2.31 eV, and without phonons nothing is absorbed between the two.", "The transition across r²SCAN's least direct gap, at the zone-boundary point k = (0, 0, 1.5), is weak: its Kane energy 2|p|²/m is 0.88 eV, as a mean over polarisations (1.3 across c and 0.00 along c). That is summed over the 2 transitions within about 0.03 eV of the lowest. The first transition at that point whose mean Kane energy is 1 eV or more lies 0.47 eV higher.", "Some polarisation reaches 1 per μm at 2.45 eV, and at 2.62 eV all of them do, a spread of 0.17 eV. By axis, it is first reached at 2.45 eV across c and 2.62 eV along c.", "Up to 9 eV, the mean ε₂, smoothed, has peaks of 9.6 at 3.8 eV and 8.6 at 5.8 eV.", "The mean index rises by 0.3721 from 656 to 486 nm, for an Abbe number of 5.4, which doesn't count, since the crystal absorbs at or near those wavelengths.", "Sunlight (AM1.5G) offers 8.8 mA/cm² above the band gap of 2.31 eV, of which a film 500 nm thick on a mirror, with no reflection at its front, absorbs 6.5 by direct transitions. With only the radiative loss of a perfect absorber with that gap, a film's efficiency would be 11.9%."]}, "run_times": {"this_property": ["HSE06 single point with band energies (10 atoms, 50 k-points, bands at 3 k-points): 20 s on 16 vCPUs (AMD EPYC).", "r²SCAN single point with independent-particle optics, 2 runs (10 atoms, 98 k-points): 12 s (1 k-point for the optics, 23 empty bands) and 3.9 min (47 empty bands) on 4 vCPUs (AMD EPYC).", "Together these used 22 vCPU-minutes."]}}